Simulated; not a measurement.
{"formula": "CaTe2", "space_group": "Pa-3", "property": "point defect", "of": {"defect": "As on Te's site"}, "method": {"name": "r²SCAN+rVV10 supercell at one k-point, searched from several starting structures in PBEsol, corrected for its size, and set against HSE06's band edges", "program": "VASP 6.6.1, with our DFT code for the band edges and the permittivity, and pydefect 0.10.1 for the correction", "known_error": "Twenty-four acceptors' levels were 0.26 eV from measured ones on average, and mostly too deep; formation energies were 0.5 eV off for Schottky and Frenkel pairs, nearly all in halides, and a like calculation of neutral oxygen vacancies was 0.8 eV off."}, "notes": ["Charges from +3 to −1 were calculated, in a supercell of 48 atoms whose images lie 13.0 Å apart. There, at one mean-value k-point, away from Γ, VASP relaxed 20 defect structures with PBEsol, and then, with r²SCAN+rVV10, the best at each charge that the defect held. A relaxation stops, often at its first step in the second functional, once it is predicted to gain under 4 meV more in the first or 8 meV in the second, and that gain is counted. One that runs out of steps may have up to 50 meV left. The size correction (after Kumagai and Oba) uses a static permittivity of 8.9.", "The remaining notes are on the crystal's structure and ground state.", "The gap in r²SCAN+rVV10 is typically 20 to 30% too narrow, by our tests.", "With spin–orbit coupling a gap in r²SCAN+rVV10 is usually too narrow, so it needn't be nearer the real one than the gap without."], "caution": "Some of these results are doubtful; see the notes after them.", "values": {"host_band_gap_eV": 2.59, "stable_charges": [3, 1, 0, -1], "transition_levels": [{"charges": "+3/+1", "above_valence_band_eV": 0.08, "below_conduction_band_eV": 2.51}, {"charges": "+1/0", "above_valence_band_eV": 0.89, "below_conduction_band_eV": 1.7}, {"charges": "0/-1", "above_valence_band_eV": 1.02, "below_conduction_band_eV": 1.57}], "formation_energy_with_fermi_level_at_valence_band_top_eV": {"+3": 0.8, "+2": 1.21, "+1": 0.97, "0": 1.86, "-1": 2.88}, "formation_energy_with_fermi_level_in_mid_gap_eV": 1.58, "growth_for_these_energies": {"favours_the_defect": "most", "chemical_potentials_from_elements_at_0_K_eV": {"As": -0.02, "Te": 0.0}, "in_equilibrium_with": ["the phases into which the crystal would decompose, in its place", "elemental Te", "solid As₂Te₃ from the Materials Project"]}, "unpaired_electrons": {"+3": 0, "+1": 0, "0": 1, "-1": 0}, "capture_of_a_carrier": {"charge_before": 0, "captures": "electron", "zero_phonon_line_eV": 1.57, "relaxation_energy_eV": 0.59, "mean_phonon_energy_meV": 13, "huang_rhys_factor": 45.2, "classical_barrier_to_nonradiative_capture_eV": 0.41, "emission_peak_if_radiative_eV": 0.98, "emission_width_at_300_K_eV": 0.41}}, "structure": {"cell": {"a": 7.522}, "sites": [["Ca", "4a", 0, 0, 0], ["Te", "8c", 0.3937, 0.3937, 0.3937]], "relaxed_in": "r²SCAN+rVV10", "starting_structure": "a guess, made by putting other elements into another crystal's structure, and relaxing or resizing it with learned potentials"}, "ground_state": {"method": "r²SCAN+rVV10", "program": "our DFT code", "energy_above_hull_meV_per_atom": 86, "magnetic_order": "none"}, "notes_on_the_results": {"notes": ["Aligned by the mean electrostatic potential, HSE06's valence-band top lies 0.31 eV below r²SCAN+rVV10's, and its conduction-band bottom 0.26 eV above r²SCAN+rVV10's, whose gap is 2.02 eV with the supercell's settings. These values leave out spin–orbit coupling, which narrows the ground state's gap by 0.12 eV. Unless it is said below, a deep level stays put while those edges move, so its depth changes by that edge's shift.", "The level (+3/+1) takes more than one electron at once (negative U), and there the charge +2 lies 0.33 eV higher.", "At a charge of −1, it has 2 Te at 2.63 to 2.93 Å and 3 Ca at 2.99 to 3.16 Å, where Te had 1 Te at 2.77 Å and 3 Ca at 3.17 Å, and lies 0.6 Å off the site, and one Te atom has moved 0.9 Å towards the defect's site. At a charge of 0, with one unpaired electron and 84% of the atoms' spin on two Te and one As, it has 2 Te at 2.61 to 2.77 Å and 2 Ca at 2.96 to 3.05 Å, where Te had 1 Te at 2.77 Å and 3 Ca at 3.17 Å (of which 1 Ca is now 4.23 Å away), and lies 1.0 Å off the site. At a charge of +1, it has 2 Te at 2.61 to 2.64 Å and 2 Ca at 2.91 to 3.15 Å, where Te had 1 Te at 2.77 Å and 3 Ca at 3.17 Å (of which 1 Ca is now 4.84 Å away), and lies 1.5 Å off the site. At a charge of +3, it has 5 Te at 2.59 to 3.14 Å and 2 Ca at 3.07 to 3.32 Å, where Te had 1 Te at 2.77 Å and 3 Ca at 3.17 Å (of which 2 Ca are now 3.65 to 3.95 Å away), and lies 2.4 Å off the site, and one Te atom has moved 2.6 Å towards the defect's site.", "These energies put the crystal 86 meV per atom above its competing phases of other formulas, so it is taken as level with them, which narrows the chemical potentials' range or fixes them.", "At a charge of 0 the defect can capture an electron from the conduction-band bottom, which frees 1.57 eV. The atoms then move, by 12.4 amu^½ Å in mass-weighted distance, and give 0.59 eV to phonons, so the emission peaks at 0.98 eV. By the forces that set off that motion, the phonons' mean energy is 13 meV, and so the Huang–Rhys factor is 45. That makes the band 0.21 eV wide at half its height in the cold, and 0.41 eV at 300 K. The two states' parabolas cross 0.41 eV up, which is the classical barrier to capture without light. Any error in HSE06's gap passes into these energies. Stiff modes rule the phonons' mean energy, so the Huang–Rhys factor is a lower bound. The electron is taken from its band's edge, though by this method it first traps itself in this crystal, by 0.52 eV, which would lower the zero-phonon line by as much. In our tests in GaN, this method's emission peaks were 0.15 to 0.9 eV too low.", "At a charge of +3 at least one starting structure didn't settle, or rearranged the whole cell, and is left out. That near the valence-band top, and at so high a charge, (+3/+1) may not lie in the gap at all, given the error of the correction for the cell's size.", "No growth is in equilibrium with so unstable a crystal. Its own atoms' chemical potentials are on average 0.09 eV higher than those that are used, and one element's may be many times that, which would shift the formation energies, but not the levels.", "The level (+3/+1) lies inside r²SCAN's own valence band, and would leave the gap if it moved with that edge to HSE06's. The charge 0 is stable by only 0.07 eV, which is within this method's error, so it may not be stable at all. At a charge of +3 it has moved so far that it is really an interstitial beside a vacancy. Only the nearest neighbours are listed, so longer bonds may be left out. HSE06 often makes so wide a gap too narrow, by a few tenths of an eV or, in the widest, by over 2 eV, so levels may lie further from one edge or both than is given, and one just inside the true gap may be missed. The edges' error also passes into the formation energies of charged states, and of those with a shallow or localised carrier.", "The remaining notes are on the crystal's structure and ground state.", "Another structure of this formula, one built by analogy with a form of BaTe₂, in space group I4/mcm, lies 40 meV per atom below the crystal."]}, "run_times": {"this_property": ["Our DFT code, r²SCAN single point, 2 runs (12 atoms): 3 s (3×3×3 k-mesh) and 4 s (5×5×5 k-mesh) on 4 vCPUs (AMD EPYC).", "Our DFT code, r²SCAN single point with band energies, 4 runs (12 atoms): from 5 s (3×3×3 k-mesh, bands at 17 k-points) to 7 s (54 k-points, bands at 4 k-points) on 4 vCPUs, summing to 25 s.", "Our DFT code, HSE06 single point with band energies (12 atoms, 3×3×3 k-mesh, bands at 3 k-points): 71 s on 16 vCPUs (Intel Xeon).", "Our DFT code, r²SCAN DFPT Γ-point phonons, permittivity and Born charges with their ground state (12 atoms, 32 k-points, further k-points of its own for the field's response): 58 s on 16 vCPUs (Intel Xeon).", "pydefect, finite-size charge corrections, 24 runs: 1 to 3 s each on 4 vCPUs (AMD EPYC), summing to 47 s.", "Its runs, timed or not, include those on the perfect crystal, and any on an element, but not those behind its hull of competing phases."]}}